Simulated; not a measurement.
{"material": "amorphous La₀.₈Al₀.₂O₁.₅ on 4H-SiC", "family": "amorphous insulators on GaN and silicon carbide", "design": {"channel": "4H-SiC", "host": "La", "guest": "Al", "share": 0.2, "nitrogen": 0}, "what": "one periodic stack of amorphous La₀.₈Al₀.₂O₁.₅ and 4H-SiC(0001), with two interfaces", "formula": "Al7La29C120H24O66Si120", "method": "Quenched from the melt with the learned potential PET-MAD, and partly relaxed in r²SCAN with the channel's inner planes held. The barriers use this stack's line-up, HSE06 edges for the channel, and dielectric-dependent PBE0 edges for the vibrating glass. The channel is two mirrored halves, whose backs are capped with hydrogen and face each other across a gap.", "check_against_measurements": {"summary": "Barriers for holes were compared with 18 photoemission values from three groups, mostly of simple oxides on GaN. A change of insulator within one group's values was 0.63 eV off, against 1.03 eV for predicting no change, but among the metal oxides alone it was hardly better than predicting no change. Barriers for electrons failed the same check (1.6 eV off, no better than no change), and oxynitrides, the interface's own dipole and the other properties are unchecked.", "properties": {"barrier for holes": {"bar": "missed, with an error in a change of 0.63 eV, where 0.5 was allowed and predicting no change gives 1.03", "least_change_taken_as_resolved": "0.65 eV"}}, "failed": {"barrier for electrons": "an error in a change of 1.63 eV, against a bar of 0.50 and 1.60 for predicting no change"}}, "known_limit": "Against 12 measured cases on GaN and SiC, ten of this method's conduction edges were within about 0.8 eV, as often high as low. MgO's was about 3 eV too low, and that of an oxide of Al and Ti 1.5 eV too high. So a change in the barrier for electrons between insulators was no better than predicting none.", "caveats": ["By our own rule, a cell is partly crystallised if its cations' strongest Bragg peak is over half a perfect crystal's. Glassy ones have 0.15 to 0.4 of it, and some lie between.", "The hybrid's gaps of these glasses can miss those of real films by about 2 eV either way. Silica's is 9.9 eV against a measured 8.9 (Afanas'ev and Stesmans, 2000), and MgO's barriers on GaN are 2.3 eV for holes and 0.1 for electrons, against a measured 1.2 and 2.8 (Supardan and colleagues, 2019)."], "quench_ps": 13.8, "partly_crystallised": false, "strongest_bragg_peak_of_the_cations": 0.356, "barriers_ev": {"electrons": 0.183, "holes": 2.168}, "r2scan_gap_at_one_k_point_ev": 1.317, "largest_force_left_ev_angstrom": 0.34, "structure_from_learned_potential": {"lattice_angstrom": [[9.228, 5.328, 0.0], [-9.228, 5.328, 0.0], [0.0, 0.0, 45.92]], "sites_fractional": [["Si", 0.9986, 0.4997, 0.5974], ["Si", 0.1676, 0.8422, 0.5964], ["Si", 0.9925, 0.9965, 0.5977], ["Si", 0.1641, 0.3307, 0.5993], ["Si", 0.3293, 0.6665, 0.5964], ["Si", 0.3375, 0.1695, 0.5978], ["Si", 0.5004, 0.5009, 0.5983], ["Si", 0.663, 0.832, 0.5956], ["Si", 0.4978, 0.0026, 0.5935], ["Si", 0.6664, 0.3342, 0.5981], ["Si", 0.8361, 0.6678, 0.597], ["Si", 0.8286, 0.1643, 0.5981], ["C", 0.1647, 0.6695, 0.5838], ["C", 0.3331, 0.0043, 0.5819], ["C", 0.1652, 0.1649, 0.5852], ["C", 0.3308, 0.4988, 0.5847], ["C", 0.4965, 0.8321, 0.5822], ["C", 0.5009, 0.3357, 0.5838], ["C", 0.6667, 0.6666, 0.5837], ["C", 0.8296, 0.9993, 0.5833], ["C", 0.6666, 0.169, 0.5829], ["C", 0.8327, 0.4994, 0.5835], ["C", 0.9987, 0.8354, 0.5828], ["C", 0.9987, 0.3317, 0.5844], ["Si", 0.1661, 0.6671, 0.5422], ["Si", 0.3329, 0.0011, 0.5413], ["Si", 0.1664, 0.1664, 0.5429], ["Si", 0.3326, 0.4993, 0.5426], ["Si", 0.4993, 0.8327, 0.5413], ["Si", 0.5002, 0.3338, 0.5424], ["Si", 0.6666, 0.6663, 0.5422], ["Si", 0.8329, 0.0001, 0.542], ["Si", 0.6673, 0.1678, 0.5419], ["Si", 0.833, 0.4996, 0.5423], ["Si", 0.9997, 0.8338, 0.5419], ["Si", 0.9999, 0.3329, 0.5427], ["C", 0.1667, 0.5, 0.5284], ["C", 0.3333, 0.8333, 0.5284], ["C", 0.1667, 1.0, 0.5284], ["C", 0.3333, 0.3333, 0.5284], ["C", 0.5, 0.6667, 0.5284], ["C", 0.5, 0.1667, 0.5284], ["C", 0.6667, 0.5, 0.5284], ["C", 0.8333, 0.8333, 0.5284], ["C", 0.6667, 1.0, 0.5284], ["C", 0.8333, 0.3333, 0.5284], ["C", 0.0, 0.6667, 0.5284], ["C", 0.0, 0.1667, 0.5284], ["Si", 0.1667, 0.5, 0.4871], ["Si", 0.3333, 0.8333, 0.4871], ["Si", 0.1667, 1.0, 0.4871], ["Si", 0.3333, 0.3333, 0.4871], ["Si", 0.5, 0.6667, 0.4871], ["Si", 0.5, 0.1667, 0.4871], ["Si", 0.6667, 0.5, 0.4871], ["Si", 0.8333, 0.8333, 0.4871], ["Si", 0.6667, 1.0, 0.4871], ["Si", 0.8333, 0.3333, 0.4871], ["Si", 0.0, 0.6667, 0.4871], ["Si", 0.0, 0.1667, 0.4871], ["C", 0.1667, 0.6667, 0.4734], ["C", 0.3333, 0.0, 0.4734], ["C", 0.1667, 0.1667, 0.4734], ["C", 0.3333, 0.5, 0.4734], ["C", 0.5, 0.8333, 0.4734], ["C", 0.5, 0.3333, 0.4734], ["C", 0.6667, 0.6667, 0.4734], ["C", 0.8333, 0.0, 0.4734], ["C", 0.6667, 0.1667, 0.4734], ["C", 0.8333, 0.5, 0.4734], ["C", 0.0, 0.8333, 0.4734], ["C", 0.0, 0.3333, 0.4734], ["Si", 0.1667, 0.6667, 0.4323], ["Si", 0.3333, 0.0, 0.4323], ["Si", 0.1667, 0.1667, 0.4323], ["Si", 0.3333, 0.5, 0.4323], ["Si", 0.5, 0.8333, 0.4323], ["Si", 0.5, 0.3333, 0.4323], ["Si", 0.6667, 0.6667, 0.4323], ["Si", 0.8333, 0.0, 0.4323], ["Si", 0.6667, 0.1667, 0.4323], ["Si", 0.8333, 0.5, 0.4323], ["Si", 0.0, 0.8333, 0.4323], ["Si", 0.0, 0.3333, 0.4323], ["C", 1.0, 0.5, 0.4187], ["C", 0.1667, 0.8333, 0.4187], ["C", 0.0, 0.0, 0.4187], ["C", 0.1667, 0.3333, 0.4187], ["C", 0.3333, 0.6667, 0.4187], ["C", 0.3333, 0.1667, 0.4187], ["C", 0.5, 0.5, 0.4187], ["C", 0.6667, 0.8333, 0.4187], ["C", 0.5, 1.0, 0.4187], ["C", 0.6667, 0.3333, 0.4187], ["C", 0.8333, 0.6667, 0.4187], ["C", 0.8333, 0.1667, 0.4187], ["Si", 1.0, 0.5, 0.3775], ["Si", 0.1667, 0.8333, 0.3775], ["Si", 0.0, 0.0, 0.3775], ["Si", 0.1667, 0.3333, 0.3775], ["Si", 0.3333, 0.6667, 0.3775], ["Si", 0.3333, 0.1667, 0.3775], ["Si", 0.5, 0.5, 0.3775], ["Si", 0.6667, 0.8333, 0.3775], ["Si", 0.5, 1.0, 0.3775], ["Si", 0.6667, 0.3333, 0.3775], ["Si", 0.8333, 0.6667, 0.3775], ["Si", 0.8333, 0.1667, 0.3775], ["C", 0.1667, 0.6667, 0.3637], ["C", 0.3333, 0.0, 0.3637], ["C", 0.1667, 0.1667, 0.3637], ["C", 0.3333, 0.5, 0.3637], ["C", 0.5, 0.8333, 0.3637], ["C", 0.5, 0.3333, 0.3637], ["C", 0.6667, 0.6667, 0.3637], ["C", 0.8333, 0.0, 0.3637], ["C", 0.6667, 0.1667, 0.3637], ["C", 0.8333, 0.5, 0.3637], ["C", 0.0, 0.8333, 0.3637], ["C", 0.0, 0.3333, 0.3637], ["H", 0.1667, 0.6667, 0.3404], ["H", 0.3333, 0.0, 0.3404], ["H", 0.1667, 0.1667, 0.3404], ["H", 0.3333, 0.5, 0.3404], ["H", 0.5, 0.8333, 0.3404], ["H", 0.5, 0.3333, 0.3404], ["H", 0.6667, 0.6667, 0.3404], ["H", 0.8333, 0.0, 0.3404], ["H", 0.6667, 0.1667, 0.3404], ["H", 0.8333, 0.5, 0.3404], ["H", 0.0, 0.8333, 0.3404], ["H", 0.0, 0.3333, 0.3404], ["Si", 0.997, 0.4994, 0.0002], ["Si", 0.1686, 0.8396, 0.9986], ["Si", 0.0024, 0.0041, 0.0007], ["Si", 0.1604, 0.3317, 0.0006], ["Si", 0.3304, 0.666, 0.998], ["Si", 0.3333, 0.1716, 0.9999], ["Si", 0.5002, 0.5011, 0.9978], ["Si", 0.6702, 0.8361, 0.0003], ["Si", 0.5023, 0.0015, 0.9979], ["Si", 0.6676, 0.3357, 0.9987], ["Si", 0.8343, 0.6695, 0.9985], ["Si", 0.8347, 0.1665, 0.0071], ["C", 0.1655, 0.6688, 0.0126], ["C", 0.3365, 0.0037, 0.0126], ["C", 0.1675, 0.1697, 0.0146], ["C", 0.332, 0.5002, 0.0124], ["C", 0.4994, 0.8339, 0.0125], ["C", 0.5021, 0.3362, 0.013], ["C", 0.6666, 0.6673, 0.013], ["C", 0.8345, 0.9995, 0.0156], ["C", 0.6652, 0.1678, 0.0137], ["C", 0.832, 0.5014, 0.0133], ["C", 0.0011, 0.8352, 0.0133], ["C", 0.9997, 0.3367, 0.0158], ["Si", 0.1666, 0.6674, 0.0541], ["Si", 0.3339, 0.0004, 0.0542], ["Si", 0.1673, 0.1673, 0.0551], ["Si", 0.3337, 0.5003, 0.054], ["Si", 0.4993, 0.8331, 0.0541], ["Si", 0.5006, 0.3343, 0.0543], ["Si", 0.6663, 0.6662, 0.0542], ["Si", 0.8335, 0.9995, 0.056], ["Si", 0.6658, 0.1668, 0.0552], ["Si", 0.8328, 0.5006, 0.0544], ["Si", 0.0003, 0.8333, 0.0544], ["Si", 0.0003, 0.3342, 0.0561], ["C", 0.1667, 0.5, 0.0684], ["C", 0.3333, 0.8333, 0.0684], ["C", 0.1667, 1.0, 0.0684], ["C", 0.3333, 0.3333, 0.0684], ["C", 0.5, 0.6667, 0.0684], ["C", 0.5, 0.1667, 0.0684], ["C", 0.6667, 0.5, 0.0684], ["C", 0.8333, 0.8333, 0.0684], ["C", 0.6667, 1.0, 0.0684], ["C", 0.8333, 0.3333, 0.0684], ["C", 0.0, 0.6667, 0.0684], ["C", 0.0, 0.1667, 0.0684], ["Si", 0.1667, 0.5, 0.1097], ["Si", 0.3333, 0.8333, 0.1097], ["Si", 0.1667, 1.0, 0.1097], ["Si", 0.3333, 0.3333, 0.1097], ["Si", 0.5, 0.6667, 0.1097], ["Si", 0.5, 0.1667, 0.1097], ["Si", 0.6667, 0.5, 0.1097], ["Si", 0.8333, 0.8333, 0.1097], ["Si", 0.6667, 1.0, 0.1097], ["Si", 0.8333, 0.3333, 0.1097], ["Si", 0.0, 0.6667, 0.1097], ["Si", 0.0, 0.1667, 0.1097], ["C", 0.1667, 0.6667, 0.1234], ["C", 0.3333, 0.0, 0.1234], ["C", 0.1667, 0.1667, 0.1234], ["C", 0.3333, 0.5, 0.1234], ["C", 0.5, 0.8333, 0.1234], ["C", 0.5, 0.3333, 0.1234], ["C", 0.6667, 0.6667, 0.1234], ["C", 0.8333, 0.0, 0.1234], ["C", 0.6667, 0.1667, 0.1234], ["C", 0.8333, 0.5, 0.1234], ["C", 0.0, 0.8333, 0.1234], ["C", 0.0, 0.3333, 0.1234], ["Si", 0.1667, 0.6667, 0.1645], ["Si", 0.3333, 0.0, 0.1645], ["Si", 0.1667, 0.1667, 0.1645], ["Si", 0.3333, 0.5, 0.1645], ["Si", 0.5, 0.8333, 0.1645], ["Si", 0.5, 0.3333, 0.1645], ["Si", 0.6667, 0.6667, 0.1645], ["Si", 0.8333, 0.0, 0.1645], ["Si", 0.6667, 0.1667, 0.1645], ["Si", 0.8333, 0.5, 0.1645], ["Si", 0.0, 0.8333, 0.1645], ["Si", 0.0, 0.3333, 0.1645], ["C", 1.0, 0.5, 0.1781], ["C", 0.1667, 0.8333, 0.1781], ["C", 0.0, 0.0, 0.1781], ["C", 0.1667, 0.3333, 0.1781], ["C", 0.3333, 0.6667, 0.1781], ["C", 0.3333, 0.1667, 0.1781], ["C", 0.5, 0.5, 0.1781], ["C", 0.6667, 0.8333, 0.1781], ["C", 0.5, 1.0, 0.1781], ["C", 0.6667, 0.3333, 0.1781], ["C", 0.8333, 0.6667, 0.1781], ["C", 0.8333, 0.1667, 0.1781], ["Si", 1.0, 0.5, 0.2193], ["Si", 0.1667, 0.8333, 0.2193], ["Si", 0.0, 0.0, 0.2193], ["Si", 0.1667, 0.3333, 0.2193], ["Si", 0.3333, 0.6667, 0.2193], ["Si", 0.3333, 0.1667, 0.2193], ["Si", 0.5, 0.5, 0.2193], ["Si", 0.6667, 0.8333, 0.2193], ["Si", 0.5, 1.0, 0.2193], ["Si", 0.6667, 0.3333, 0.2193], ["Si", 0.8333, 0.6667, 0.2193], ["Si", 0.8333, 0.1667, 0.2193], ["C", 0.1667, 0.6667, 0.2331], ["C", 0.3333, 0.0, 0.2331], ["C", 0.1667, 0.1667, 0.2331], ["C", 0.3333, 0.5, 0.2331], ["C", 0.5, 0.8333, 0.2331], ["C", 0.5, 0.3333, 0.2331], ["C", 0.6667, 0.6667, 0.2331], ["C", 0.8333, 0.0, 0.2331], ["C", 0.6667, 0.1667, 0.2331], ["C", 0.8333, 0.5, 0.2331], ["C", 0.0, 0.8333, 0.2331], ["C", 0.0, 0.3333, 0.2331], ["H", 0.1667, 0.6667, 0.2564], ["H", 0.3333, 0.0, 0.2564], ["H", 0.1667, 0.1667, 0.2564], ["H", 0.3333, 0.5, 0.2564], ["H", 0.5, 0.8333, 0.2564], ["H", 0.5, 0.3333, 0.2564], ["H", 0.6667, 0.6667, 0.2564], ["H", 0.8333, 0.0, 0.2564], ["H", 0.6667, 0.1667, 0.2564], ["H", 0.8333, 0.5, 0.2564], ["H", 0.0, 0.8333, 0.2564], ["H", 0.0, 0.3333, 0.2564], ["O", 0.2228, 0.9719, 0.7653], ["O", 0.1464, 0.1897, 0.852], ["O", 0.339, 0.682, 0.6331], ["La", 0.6245, 0.8708, 0.7939], ["La", 0.8234, 0.2295, 0.9434], ["O", 0.7619, 0.037, 0.9114], ["O", 0.3512, 0.1707, 0.6338], ["O", 0.6263, 0.6832, 0.9084], ["O", 0.3249, 0.667, 0.9624], ["O", 0.1473, 0.8123, 0.8169], ["O", 0.4075, 0.8605, 0.7906], ["O", 0.8364, 0.67, 0.9632], ["O", 0.1391, 0.085, 0.9121], ["La", 0.7698, 0.0739, 0.8606], ["O", 0.2819, 0.9884, 0.6951], ["O", 0.1289, 0.3204, 0.9659], ["O", 0.651, 0.8529, 0.7418], ["O", 0.374, 0.2417, 0.8092], ["La", 0.4179, 0.8865, 0.7251], ["La", 0.3469, 0.5043, 0.6706], ["O", 0.408, 0.5642, 0.7459], ["La", 0.5245, 0.1465, 0.6695], ["La", 0.694, 0.524, 0.6679], ["O", 0.8189, 0.1554, 0.6336], ["O", 0.894, 0.8313, 0.7821], ["La", 0.1053, 0.6635, 0.9305], ["O", 0.568, 0.1006, 0.8588], ["O", 0.8283, 0.4213, 0.6933], ["La", 0.2929, 0.1748, 0.7311], ["La", 0.352, 0.0543, 0.9266], ["La", 0.5729, 0.6369, 0.8597], ["Al", 0.2315, 0.8237, 0.783], ["La", 0.6917, 0.5007, 0.9245], ["La", 0.9564, 0.3139, 0.6684], ["O", 0.5769, 0.8477, 0.8468], ["O", 0.9057, 0.3201, 0.751], ["O", 0.9893, 0.336, 0.851], ["O", 0.6135, 0.6369, 0.8057], ["O", 0.1902, 0.3038, 0.6989], ["O", 0.0991, 0.6258, 0.8723], ["O", 0.1561, 0.4795, 0.7908], ["La", 0.3417, 0.8533, 0.8533], ["O", 0.1521, 0.4092, 0.8958], ["O", 0.5197, 0.0123, 0.9621], ["La", 0.1564, 0.4855, 0.7379], ["O", 0.4907, 0.9937, 0.6292], ["O", 0.4636, 0.2956, 0.9049], ["O", 0.701, 0.6042, 0.7464], ["La", 0.1613, 0.0943, 0.6643], ["O", 0.174, 0.8665, 0.6315], ["Al", 0.5854, 0.6664, 0.7316], ["La", 0.9238, 0.3704, 0.8014], ["O", 0.5044, 0.5039, 0.6339], ["O", 0.9322, 0.7043, 0.9067], ["O", 0.8479, 0.1059, 0.6969], ["La", 0.1327, 0.0445, 0.8051], ["O", 0.3295, 0.181, 0.9647], ["La", 0.7828, 0.8927, 0.6746], ["O", 0.1518, 0.2162, 0.7682], ["O", 0.0033, 0.5013, 0.6331], ["O", 0.5454, 0.1231, 0.7314], ["La", 0.9948, 0.7946, 0.736], ["O", 0.9065, 0.7485, 0.6893], ["O", 0.2569, 0.0121, 0.8656], ["O", 0.0408, 0.0131, 0.72], ["O", 0.875, 0.3963, 0.9067], ["O", 0.1765, 0.8524, 0.9629], ["O", 0.5228, 0.8973, 0.6804], ["La", 0.9041, 0.095, 0.7442], ["O", 0.6966, 0.5083, 0.8636], ["O", 0.8099, 0.5137, 0.7909], ["O", 0.6899, 0.8543, 0.9654], ["Al", 0.1687, 0.3574, 0.8592], ["O", 0.9728, 0.9881, 0.6336], ["La", 0.7092, 0.3607, 0.7364], ["Al", 0.4917, 0.8452, 0.6443], ["O", 0.502, 0.3228, 0.6983], ["O", 0.9861, 0.4796, 0.965], ["Al", 0.0143, 0.4441, 0.882], ["La", 0.2846, 0.3403, 0.9315], ["La", 0.0769, 0.6968, 0.6649], ["O", 0.4984, 0.4951, 0.9623], ["O", 0.1637, 0.3256, 0.6356], ["La", 0.9371, 0.6955, 0.8558], ["O", 0.9356, 0.9135, 0.8658], ["O", 0.3411, 0.8419, 0.9061], ["O", 0.6761, 0.3269, 0.963], ["O", 0.1679, 0.7118, 0.7511], ["Al", 0.1164, 0.0473, 0.8751], ["La", 0.4914, 0.2603, 0.8536], ["La", 0.3508, 0.4384, 0.7935], ["O", 0.588, 0.6568, 0.6933], ["Al", 0.7556, 0.6429, 0.7841], ["O", 0.8471, 0.6707, 0.6322], ["La", 0.886, 0.8845, 0.9274], ["La", 0.5211, 0.813, 0.9307], ["O", 0.1942, 0.5902, 0.6919], ["O", 0.6412, 0.8302, 0.6317], ["O", 0.6634, 0.3303, 0.6339], ["O", 0.9966, 0.0134, 0.9663], ["O", 0.8094, 0.1018, 0.8051], ["O", 0.3363, 0.4839, 0.8452]]}, "structure_after_r2scan": {"lattice_angstrom": [[9.228, 5.328, 0.0], [-9.228, 5.328, 0.0], [0.0, 0.0, 45.92]], "sites_fractional": [["Si", 0.9988, 0.5014, 0.5989], ["Si", 0.1673, 0.8405, 0.5965], ["Si", 0.9973, 0.9992, 0.5971], ["Si", 0.1681, 0.332, 0.5993], ["Si", 0.3326, 0.6661, 0.5968], ["Si", 0.3377, 0.1673, 0.5969], ["Si", 0.5042, 0.5006, 0.5979], ["Si", 0.6664, 0.8314, 0.5933], ["Si", 0.4978, 0.0, 0.5935], ["Si", 0.6656, 0.3317, 0.5962], ["Si", 0.8354, 0.6729, 0.5965], ["Si", 0.8285, 0.1624, 0.5971], ["C", 0.1662, 0.6682, 0.5845], ["C", 0.3334, 0.0016, 0.5817], ["C", 0.1676, 0.1667, 0.5844], ["C", 0.3338, 0.4994, 0.5848], ["C", 0.4979, 0.8315, 0.5818], ["C", 0.5008, 0.3345, 0.5829], ["C", 0.6667, 0.6656, 0.5822], ["C", 0.833, 0.9999, 0.5824], ["C", 0.6662, 0.1663, 0.5822], ["C", 0.8339, 0.502, 0.5841], ["C", 0.0006, 0.8362, 0.5825], ["C", 0.0, 0.3332, 0.5852], ["Si", 0.1663, 0.6667, 0.5426], ["Si", 0.333, 0.0005, 0.5414], ["Si", 0.1668, 0.1667, 0.5427], ["Si", 0.3332, 0.4995, 0.5427], ["Si", 0.499, 0.8324, 0.5412], ["Si", 0.5, 0.3336, 0.5421], ["Si", 0.6666, 0.6657, 0.5416], ["Si", 0.8338, 0.0003, 0.5417], ["Si", 0.6668, 0.1669, 0.5416], ["Si", 0.8336, 0.5004, 0.5425], ["Si", 0.0001, 0.834, 0.5419], ["Si", 0.0002, 0.3334, 0.543], ["C", 0.1667, 0.5, 0.5284], ["C", 0.3333, 0.8333, 0.5284], ["C", 0.1667, 1.0, 0.5284], ["C", 0.3333, 0.3333, 0.5284], ["C", 0.5, 0.6667, 0.5284], ["C", 0.5, 0.1667, 0.5284], ["C", 0.6667, 0.5, 0.5284], ["C", 0.8333, 0.8333, 0.5284], ["C", 0.6667, 1.0, 0.5284], ["C", 0.8333, 0.3333, 0.5284], ["C", 0.0, 0.6667, 0.5284], ["C", 0.0, 0.1667, 0.5284], ["Si", 0.1667, 0.5, 0.4871], ["Si", 0.3333, 0.8333, 0.4871], ["Si", 0.1667, 1.0, 0.4871], ["Si", 0.3333, 0.3333, 0.4871], ["Si", 0.5, 0.6667, 0.4871], ["Si", 0.5, 0.1667, 0.4871], ["Si", 0.6667, 0.5, 0.4871], ["Si", 0.8333, 0.8333, 0.4871], ["Si", 0.6667, 1.0, 0.4871], ["Si", 0.8333, 0.3333, 0.4871], ["Si", 0.0, 0.6667, 0.4871], ["Si", 0.0, 0.1667, 0.4871], ["C", 0.1667, 0.6667, 0.4734], ["C", 0.3333, 0.0, 0.4734], ["C", 0.1667, 0.1667, 0.4734], ["C", 0.3333, 0.5, 0.4734], ["C", 0.5, 0.8333, 0.4734], ["C", 0.5, 0.3333, 0.4734], ["C", 0.6667, 0.6667, 0.4734], ["C", 0.8333, 0.0, 0.4734], ["C", 0.6667, 0.1667, 0.4734], ["C", 0.8333, 0.5, 0.4734], ["C", 0.0, 0.8333, 0.4734], ["C", 0.0, 0.3333, 0.4734], ["Si", 0.1667, 0.6667, 0.4323], ["Si", 0.3333, 0.0, 0.4323], ["Si", 0.1667, 0.1667, 0.4323], ["Si", 0.3333, 0.5, 0.4323], ["Si", 0.5, 0.8333, 0.4323], ["Si", 0.5, 0.3333, 0.4323], ["Si", 0.6667, 0.6667, 0.4323], ["Si", 0.8333, 0.0, 0.4323], ["Si", 0.6667, 0.1667, 0.4323], ["Si", 0.8333, 0.5, 0.4323], ["Si", 0.0, 0.8333, 0.4323], ["Si", 0.0, 0.3333, 0.4323], ["C", 1.0, 0.5, 0.4187], ["C", 0.1667, 0.8333, 0.4187], ["C", 0.0, 0.0, 0.4187], ["C", 0.1667, 0.3333, 0.4187], ["C", 0.3333, 0.6667, 0.4187], ["C", 0.3333, 0.1667, 0.4187], ["C", 0.5, 0.5, 0.4187], ["C", 0.6667, 0.8333, 0.4187], ["C", 0.5, 1.0, 0.4187], ["C", 0.6667, 0.3333, 0.4187], ["C", 0.8333, 0.6667, 0.4187], ["C", 0.8333, 0.1667, 0.4187], ["Si", 1.0, 0.5, 0.3775], ["Si", 0.1667, 0.8333, 0.3775], ["Si", 0.0, 0.0, 0.3775], ["Si", 0.1667, 0.3333, 0.3775], ["Si", 0.3333, 0.6667, 0.3775], ["Si", 0.3333, 0.1667, 0.3775], ["Si", 0.5, 0.5, 0.3775], ["Si", 0.6667, 0.8333, 0.3775], ["Si", 0.5, 1.0, 0.3775], ["Si", 0.6667, 0.3333, 0.3775], ["Si", 0.8333, 0.6667, 0.3775], ["Si", 0.8333, 0.1667, 0.3775], ["C", 0.1667, 0.6667, 0.3637], ["C", 0.3333, 0.0, 0.3637], ["C", 0.1667, 0.1667, 0.3637], ["C", 0.3333, 0.5, 0.3637], ["C", 0.5, 0.8333, 0.3637], ["C", 0.5, 0.3333, 0.3637], ["C", 0.6667, 0.6667, 0.3637], ["C", 0.8333, 0.0, 0.3637], ["C", 0.6667, 0.1667, 0.3637], ["C", 0.8333, 0.5, 0.3637], ["C", 0.0, 0.8333, 0.3637], ["C", 0.0, 0.3333, 0.3637], ["H", 0.1667, 0.6667, 0.3404], ["H", 0.3333, 0.0, 0.3404], ["H", 0.1667, 0.1667, 0.3404], ["H", 0.3333, 0.5, 0.3404], ["H", 0.5, 0.8333, 0.3404], ["H", 0.5, 0.3333, 0.3404], ["H", 0.6667, 0.6667, 0.3404], ["H", 0.8333, 0.0, 0.3404], ["H", 0.6667, 0.1667, 0.3404], ["H", 0.8333, 0.5, 0.3404], ["H", 0.0, 0.8333, 0.3404], ["H", 0.0, 0.3333, 0.3404], ["Si", 0.9951, 0.4988, 0.0002], ["Si", 0.1668, 0.8366, 0.9981], ["Si", 0.002, 0.0054, 1.0], ["Si", 0.161, 0.3305, 1.0], ["Si", 0.3301, 0.6632, 0.9983], ["Si", 0.3333, 0.1676, 0.0002], ["Si", 0.4993, 0.4979, 0.9978], ["Si", 0.6691, 0.8327, 0.001], ["Si", 0.5009, 0.9963, 0.9983], ["Si", 0.6683, 0.3328, 0.9983], ["Si", 0.8323, 0.6675, 0.9988], ["Si", 0.8315, 0.1637, 0.0119], ["C", 0.1649, 0.6668, 0.0124], ["C", 0.3354, 0.0, 0.0127], ["C", 0.1675, 0.1684, 0.0142], ["C", 0.3312, 0.4977, 0.0124], ["C", 0.4988, 0.8306, 0.0129], ["C", 0.5022, 0.3334, 0.0128], ["C", 0.665, 0.6645, 0.0134], ["C", 0.8337, 0.9984, 0.0158], ["C", 0.6642, 0.1646, 0.0137], ["C", 0.831, 0.5001, 0.0135], ["C", 0.0, 0.8354, 0.0126], ["C", 0.998, 0.3336, 0.0151], ["Si", 0.1662, 0.6673, 0.054], ["Si", 0.3333, 0.9991, 0.0541], ["Si", 0.1676, 0.167, 0.0548], ["Si", 0.3336, 0.4994, 0.0539], ["Si", 0.4986, 0.8318, 0.0542], ["Si", 0.5009, 0.3343, 0.0541], ["Si", 0.6655, 0.6652, 0.0543], ["Si", 0.8335, 0.9985, 0.0566], ["Si", 0.6647, 0.1663, 0.0558], ["Si", 0.8324, 0.5007, 0.0544], ["Si", 0.0006, 0.8337, 0.054], ["Si", 0.0009, 0.3345, 0.0564], ["C", 0.1667, 0.5, 0.0684], ["C", 0.3333, 0.8333, 0.0684], ["C", 0.1667, 1.0, 0.0684], ["C", 0.3333, 0.3333, 0.0684], ["C", 0.5, 0.6667, 0.0684], ["C", 0.5, 0.1667, 0.0684], ["C", 0.6667, 0.5, 0.0684], ["C", 0.8333, 0.8333, 0.0684], ["C", 0.6667, 1.0, 0.0684], ["C", 0.8333, 0.3333, 0.0684], ["C", 0.0, 0.6667, 0.0684], ["C", 0.0, 0.1667, 0.0684], ["Si", 0.1667, 0.5, 0.1097], ["Si", 0.3333, 0.8333, 0.1097], ["Si", 0.1667, 1.0, 0.1097], ["Si", 0.3333, 0.3333, 0.1097], ["Si", 0.5, 0.6667, 0.1097], ["Si", 0.5, 0.1667, 0.1097], ["Si", 0.6667, 0.5, 0.1097], ["Si", 0.8333, 0.8333, 0.1097], ["Si", 0.6667, 1.0, 0.1097], ["Si", 0.8333, 0.3333, 0.1097], ["Si", 0.0, 0.6667, 0.1097], ["Si", 0.0, 0.1667, 0.1097], ["C", 0.1667, 0.6667, 0.1234], ["C", 0.3333, 0.0, 0.1234], ["C", 0.1667, 0.1667, 0.1234], ["C", 0.3333, 0.5, 0.1234], ["C", 0.5, 0.8333, 0.1234], ["C", 0.5, 0.3333, 0.1234], ["C", 0.6667, 0.6667, 0.1234], ["C", 0.8333, 0.0, 0.1234], ["C", 0.6667, 0.1667, 0.1234], ["C", 0.8333, 0.5, 0.1234], ["C", 0.0, 0.8333, 0.1234], ["C", 0.0, 0.3333, 0.1234], ["Si", 0.1667, 0.6667, 0.1645], ["Si", 0.3333, 0.0, 0.1645], ["Si", 0.1667, 0.1667, 0.1645], ["Si", 0.3333, 0.5, 0.1645], ["Si", 0.5, 0.8333, 0.1645], ["Si", 0.5, 0.3333, 0.1645], ["Si", 0.6667, 0.6667, 0.1645], ["Si", 0.8333, 0.0, 0.1645], ["Si", 0.6667, 0.1667, 0.1645], ["Si", 0.8333, 0.5, 0.1645], ["Si", 0.0, 0.8333, 0.1645], ["Si", 0.0, 0.3333, 0.1645], ["C", 1.0, 0.5, 0.1781], ["C", 0.1667, 0.8333, 0.1781], ["C", 0.0, 0.0, 0.1781], ["C", 0.1667, 0.3333, 0.1781], ["C", 0.3333, 0.6667, 0.1781], ["C", 0.3333, 0.1667, 0.1781], ["C", 0.5, 0.5, 0.1781], ["C", 0.6667, 0.8333, 0.1781], ["C", 0.5, 1.0, 0.1781], ["C", 0.6667, 0.3333, 0.1781], ["C", 0.8333, 0.6667, 0.1781], ["C", 0.8333, 0.1667, 0.1781], ["Si", 1.0, 0.5, 0.2193], ["Si", 0.1667, 0.8333, 0.2193], ["Si", 0.0, 0.0, 0.2193], ["Si", 0.1667, 0.3333, 0.2193], ["Si", 0.3333, 0.6667, 0.2193], ["Si", 0.3333, 0.1667, 0.2193], ["Si", 0.5, 0.5, 0.2193], ["Si", 0.6667, 0.8333, 0.2193], ["Si", 0.5, 1.0, 0.2193], ["Si", 0.6667, 0.3333, 0.2193], ["Si", 0.8333, 0.6667, 0.2193], ["Si", 0.8333, 0.1667, 0.2193], ["C", 0.1667, 0.6667, 0.2331], ["C", 0.3333, 0.0, 0.2331], ["C", 0.1667, 0.1667, 0.2331], ["C", 0.3333, 0.5, 0.2331], ["C", 0.5, 0.8333, 0.2331], ["C", 0.5, 0.3333, 0.2331], ["C", 0.6667, 0.6667, 0.2331], ["C", 0.8333, 0.0, 0.2331], ["C", 0.6667, 0.1667, 0.2331], ["C", 0.8333, 0.5, 0.2331], ["C", 0.0, 0.8333, 0.2331], ["C", 0.0, 0.3333, 0.2331], ["H", 0.1667, 0.6667, 0.2564], ["H", 0.3333, 0.0, 0.2564], ["H", 0.1667, 0.1667, 0.2564], ["H", 0.3333, 0.5, 0.2564], ["H", 0.5, 0.8333, 0.2564], ["H", 0.5, 0.3333, 0.2564], ["H", 0.6667, 0.6667, 0.2564], ["H", 0.8333, 0.0, 0.2564], ["H", 0.6667, 0.1667, 0.2564], ["H", 0.8333, 0.5, 0.2564], ["H", 0.0, 0.8333, 0.2564], ["H", 0.0, 0.3333, 0.2564], ["O", 0.248, 0.9281, 0.763], ["O", 0.1482, 0.1572, 0.8489], ["O", 0.3484, 0.682, 0.6338], ["La", 0.653, 0.8611, 0.7925], ["La", 0.8578, 0.2178, 0.945], ["O", 0.7805, 0.0262, 0.9124], ["O", 0.3503, 0.164, 0.6323], ["O", 0.6382, 0.6757, 0.9088], ["O", 0.3273, 0.6626, 0.9627], ["O", 0.2, 0.7947, 0.8167], ["O", 0.4197, 0.7963, 0.7754], ["O", 0.8316, 0.6672, 0.9636], ["O", 0.1441, 0.0654, 0.9109], ["La", 0.7816, 0.0717, 0.8609], ["O", 0.3157, 0.9486, 0.6944], ["O", 0.129, 0.3224, 0.9651], ["O", 0.6969, 0.8313, 0.7412], ["O", 0.4082, 0.2117, 0.808], ["La", 0.4623, 0.8766, 0.723], ["La", 0.3807, 0.489, 0.674], ["O", 0.4468, 0.5225, 0.7443], ["La", 0.5304, 0.1446, 0.6682], ["La", 0.7361, 0.5134, 0.664], ["O", 0.8137, 0.1478, 0.6324], ["O", 0.9281, 0.8161, 0.7852], ["La", 0.1186, 0.65, 0.9309], ["O", 0.5786, 0.0887, 0.8634], ["O", 0.772, 0.3297, 0.6889], ["La", 0.3331, 0.1404, 0.7333], ["La", 0.3664, 0.0441, 0.9283], ["La", 0.5963, 0.6327, 0.8598], ["Al", 0.2471, 0.7767, 0.7809], ["La", 0.695, 0.4884, 0.9262], ["La", 0.9609, 0.2961, 0.6662], ["O", 0.5915, 0.84, 0.8449], ["O", 0.9381, 0.3062, 0.7492], ["O", 0.0231, 0.3281, 0.8497], ["O", 0.641, 0.629, 0.8062], ["O", 0.1657, 0.3197, 0.6997], ["O", 0.124, 0.6124, 0.8741], ["O", 0.1938, 0.444, 0.792], ["La", 0.3609, 0.8429, 0.8565], ["O", 0.2, 0.4016, 0.8919], ["O", 0.5185, 0.0017, 0.9627], ["La", 0.202, 0.4852, 0.7397], ["O", 0.4907, 0.9841, 0.6293], ["O", 0.4678, 0.2827, 0.9067], ["O", 0.7394, 0.5793, 0.7505], ["La", 0.175, 0.1099, 0.6655], ["O", 0.1708, 0.8617, 0.6316], ["Al", 0.6264, 0.6417, 0.7328], ["La", 0.9592, 0.3647, 0.8009], ["O", 0.5169, 0.5041, 0.6334], ["O", 0.938, 0.6768, 0.9083], ["O", 0.8935, 0.0807, 0.6918], ["La", 0.1676, 0.0113, 0.8058], ["O", 0.3288, 0.1703, 0.965], ["La", 0.7927, 0.8672, 0.6697], ["O", 0.1819, 0.1775, 0.7675], ["O", 0.0012, 0.5074, 0.635], ["O", 0.5594, 0.1346, 0.7317], ["La", 0.0141, 0.7736, 0.7374], ["O", 0.9458, 0.6721, 0.6923], ["O", 0.2662, 0.9956, 0.8638], ["O", 0.0889, 0.0004, 0.715], ["O", 0.9163, 0.3646, 0.9068], ["O", 0.1729, 0.8454, 0.9622], ["O", 0.5714, 0.8956, 0.6785], ["La", 0.9602, 0.0944, 0.7389], ["O", 0.7049, 0.4906, 0.8671], ["O", 0.8443, 0.5115, 0.8033], ["O", 0.6968, 0.8532, 0.9664], ["Al", 0.1973, 0.3339, 0.8559], ["O", 0.9864, 0.9983, 0.633], ["La", 0.7561, 0.3522, 0.7363], ["Al", 0.5092, 0.8438, 0.6435], ["O", 0.4265, 0.2798, 0.6889], ["O", 0.9833, 0.4758, 0.9652], ["Al", 0.0553, 0.4302, 0.8817], ["La", 0.2893, 0.321, 0.932], ["La", 0.1572, 0.718, 0.667], ["O", 0.4965, 0.4907, 0.9622], ["O", 0.1735, 0.3291, 0.6356], ["La", 0.9456, 0.6613, 0.857], ["O", 0.9452, 0.8788, 0.8654], ["O", 0.353, 0.832, 0.9079], ["O", 0.6793, 0.3174, 0.9631], ["O", 0.1141, 0.6378, 0.7581], ["Al", 0.1218, 0.0225, 0.874], ["La", 0.502, 0.2496, 0.8554], ["La", 0.3897, 0.4093, 0.7925], ["O", 0.6316, 0.6303, 0.6944], ["Al", 0.7902, 0.6298, 0.7887], ["O", 0.8375, 0.6918, 0.6317], ["La", 0.8991, 0.8702, 0.928], ["La", 0.531, 0.7997, 0.9321], ["O", 0.2935, 0.6455, 0.6997], ["O", 0.6502, 0.8259, 0.6291], ["O", 0.6628, 0.3217, 0.6315], ["O", 0.9915, 0.0256, 0.9657], ["O", 0.8096, 0.0972, 0.8069], ["O", 0.3763, 0.4392, 0.8444]]}, "definitions": "The barrier for holes is the channel's valence edge less the insulator's, and that for electrons is the insulator's conduction edge less the channel's. By our own rule, the glass's valence edge passes over one filled level for every 20 anions, which in oxides usually puts it 0.2 to 0.7 eV under the highest, and with nitrogen can put it further. Its conduction edge passes over up to as many empty levels that are spread over fewer than ten atoms.", "run_times": ["r²SCAN and HSE06 on the channel's crystal (8 atoms): 8 s on 16 vCPUs (Intel Xeon).", "melt, quench and vibrations of the glass with PET-MAD, 6 runs (100 atoms): 1,351 to 2,062 s each on 4 vCPUs (AMD EPYC).", "r²SCAN relaxation of the glass in the DFT code, 6 runs (100 atoms): 191 to 629 s each on 16 vCPUs (AMD EPYC, Intel Xeon).", "levels of the glass in the DFT code, once with HSE06 and twice with dielectric-dependent PBE0, 6 runs (100 atoms): 270 to 634 s each on 16 vCPUs (AMD EPYC, Intel Xeon).", "melt and quench of the insulator on the channel with PET-MAD, 10 runs (270 atoms): 834 to 1,866 s each on 16 vCPUs (AMD EPYC, Intel Xeon).", "r²SCAN relaxation of the stack in the DFT code, 10 runs (366 atoms): 255 to 472 s each on 16 vCPUs (AMD EPYC, Intel Xeon)."]}